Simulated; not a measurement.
{"formula": "TlTmGeCl6", "space_group": "P312", "property": "effective masses", "method": {"name": "r²SCAN+rVV10 without spin–orbit coupling or phonons, as the bare bands' conductivity masses, averaged over each edge's carriers at 300 K", "program": "Our DFT code and BoltzTraP2 26.3.1", "known_error": "Without spin–orbit coupling, masses in compounds of Tl, Pb, Bi, Po or At can be far off, and in our tests on two lead chalcogenides were about four times the measured ones or more."}, "notes": ["A carrier's mass is the harmonic mean over directions.", "The distance to the next band is the least at one k-point, among the states within 0.1 eV of the edge.", "Spin–orbit coupling on its heavy atoms can change the masses markedly.", "Real 4f levels, which are left out, can lie within the gap, and then take the place of a band edge.", "Coordinates of k are in the reciprocal axes of the conventional cell.", "The remaining notes are on the crystal's structure and ground state.", "Tm is calculated as trivalent, with its 4f electrons held in the core, so their moment and levels are left out. Its PAW file is pslibrary's, regenerated with an added f projector that was set by agreement with VASP.", "Tm's empty 4f level may really lie below the conduction band, and narrow the gap.", "The gap in r²SCAN+rVV10 is usually too narrow, unless a real 4f level lies inside it.", "With spin–orbit coupling a gap in r²SCAN+rVV10 is usually too narrow, so it needn't be nearer the real one than the gap without.", "The ground state's values with spin–orbit coupling are our DFT code's without it, plus the changes that VASP finds in r²SCAN, since our DFT code can't add it with our PAW files that hold 4f electrons in the core."], "caution": "The crystal's structure or ground state is in some doubt; see the notes after the results.", "structure": {"cell": {"a": 6.869, "c": 6.616}, "sites": [["Tl", "1a", 0, 0, 0], ["Tm", "1d", "1/3", "2/3", 0.5], ["Ge", "1f", "2/3", "1/3", 0.5], ["Cl", "6l", 0.0068, 0.3787, 0.2739]], "relaxed_in": "r²SCAN+rVV10", "starting_structure": "a calculated one from the Alexandria database"}, "values": {"electron_mass_mₑ": 1.5, "electron_masses_by_direction_mₑ": {"in the ab plane": 1.9, "along c": 1.1}, "electron_density_of_states_mass_mₑ": 3.4, "effective_density_of_conduction_states_at_300_K_per_cm3": 1.5e+20, "conduction_bottom_at": "near k = (0.67, −0.33, 0.1)", "distance_to_the_next_conduction_band_eV": 0.18, "hole_mass_mₑ": 2.2, "hole_masses_by_direction_mₑ": {"in the ab plane": 2.1, "along c": 2.3}, "hole_density_of_states_mass_mₑ": 2.1, "effective_density_of_valence_states_at_300_K_per_cm3": 7.5e+19, "valence_top_at": "Γ", "distance_to_the_next_valence_band_eV": 1.12}, "ground_state": {"method": "r²SCAN+rVV10", "program": "our DFT code", "energy_above_hull_meV_per_atom": 37, "magnetic_order_without_4f_moments": "none"}, "notes_on_the_results": {"notes": ["The remaining notes are on the crystal's structure and ground state.", "The ground state's band edges weren't searched for again with spin–orbit coupling, so its gap with that may be too wide."]}, "run_times": {"this_property": ["Our DFT code, r²SCAN+rVV10 single point with band energies, 2 runs (9 atoms, 4×4×4 k-mesh): 12 s (bands at 1 k-point) and 23 s (bands at 37 k-points) on 4 vCPUs (Intel Xeon).", "Our DFT code, r²SCAN+rVV10 single point with band energies, 4 runs (9 atoms, 4×4×4 k-mesh): from 12 s (bands at 162 k-points) to 23 s (bands at 320 k-points) on 16 vCPUs (Intel Xeon), summing to 74 s.", "BoltzTraP2, band interpolation and Boltzmann transport (9 atoms, 4 bands, 367 irreducible k-points): 4 s on 4 vCPUs (AMD EPYC).", "Together these used 22 vCPU-minutes."]}}